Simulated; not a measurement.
{"formula": "AgGa11Sn", "space_group": "C2/m", "property": "Mössbauer parameters", "of": {"nucleus": "119Sn"}, "method": {"name": "r²SCAN", "program": "dft", "known_error": "In our tests its isomer shifts missed 27 measured ones by 0.12 mm/s on average, and its splittings were typically a quarter off, and too large for tin(II)."}, "notes": ["The parameters are for atoms at rest. Velocities are for the γ ray of 23.87 keV. The splitting has the sign of eQVzz, for the excited level's tabulated quadrupole moment Q of −132 mb (Stone, IAEA, INDC(NDS)-0833, 2021).", "The isomer shift is against CaSnO₃ or SnO₂, from the density at the nucleus by a straight line that is fitted to the measured shifts of 27 sites. How well it ranks similar crystals hasn't been tested.", "Spin–orbit coupling is left out, which can move the gradients at and beside Sn. In our tests it moved some heavy elements' by next to nothing, and Bi's in Bi₂Se₃ by over half.", "The remaining notes are on the crystal's structure and ground state.", "r²SCAN puts grey tin, the reference for Sn, about 0.1 eV per atom too far below white tin, the metal (against the real difference in Mehl et al., arXiv:2010.07168). So a metal's formation energy can be about 0.1 eV too high for each Sn atom, as our fit to measured intermetallics also finds, with a wide scatter. That changes its energy above the hull only where elemental Sn is a competing phase."], "values": {"sites": {"Sn": {"isomer_shift_mm_per_s": 2.72, "quadrupole_splitting_mm_per_s": -1.26, "Vzz_1e21_V_per_m2": 14.4, "asymmetry": 0.58, "Vzz_axis": "at 83° to its shortest bond (to Ga)"}}}, "structure": {"cell": {"a": 5.176, "b": 16.136, "c": 6.144, "beta": 100.24}, "sites": [["Ag", "2a", 0, 0, 0], ["Ga", "2b", 0, 0.5, 0], ["Ga", "4f", 0.25, 0.25, 0.5], ["Ga", "8j", 0.1535, 0.1075, 0.6983], ["Ga", "8j", 0.208, 0.3292, 0.8813], ["Sn", "2d", 0, 0.5, 0.5]], "relaxed_in": "r²SCAN", "starting_structure": "a calculated one from the Alexandria database"}, "ground_state": {"method": "r²SCAN", "program": "dft", "energy_above_hull_meV_per_atom": 175, "magnetic_order": "none"}, "notes_on_the_results": {"notes": ["By Löwdin's projections, Sn's valence shell holds 1.49 s and 2.18 p electrons, of which the p orbital along the axis of Vzz holds 0.66 electrons, and the two across it 0.76 each on average. These counts move charge from anions to cations, so they compare only between sites with like neighbours, and to about 0.03 electron. In our tests an imbalance of under 0.2 electron followed the gradient poorly. In a few test crystals an s electron was worth about +3.6 mm/s of shift, and a p electron −0.4."]}, "run_times": {"this_property": ["r²SCAN single point with electric field gradients, 2 runs (13 atoms): 10 s (384 k-points) and 49 s (768 k-points) on 16 vCPUs.", "r²SCAN single point (13 atoms, 384 k-points): 13 s on 16 vCPUs (AMD EPYC).", "Together these used 19 vCPU-minutes."]}}